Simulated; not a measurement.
{"formula": "Tl3Sc2InSe6", "space_group": "C2/m", "property": "electric field gradients and quadrupole couplings", "method": {"name": "r²SCAN+rVV10", "program": "dft", "known_error": "In our tests on 74 crystals, 83 quadrupole couplings of various elements lay typically 10% from the measured ones, and within 25% four times in five, though small ones can be far off."}, "notes": ["The gradients are for atoms at rest. Vzz is the tensor's principal value of largest size. A coupling is the size of eQVzz/h, for the isotope's tabulated quadrupole moment Q (Stone, IAEA, INDC(NDS)-0833, 2021). A site's number counts its element's sites in the structure's order.", "Spin–orbit coupling is left out, which can move the gradients at and beside Tl and In. In our tests it moved some heavy elements' by next to nothing, and Bi's in Bi₂Se₃ by over half.", "We haven't compared a gradient at Tl1 and Tl2 with measurement, so the known error doesn't cover it.", "The remaining notes are on the crystal's structure and ground state.", "The ground state's two gaps alone don't show whether spin–orbit coupling has inverted the bands."], "caution": "The crystal's structure or ground state is in some doubt; see the notes after the results.", "values": {"sites": {"Tl1": {"Vzz_1e21_V_per_m2": -8.39, "asymmetry": 0.08}, "Tl2": {"Vzz_1e21_V_per_m2": -8.27, "asymmetry": 0.05}, "Sc": {"Vzz_1e21_V_per_m2": 0.079, "asymmetry": 0.22, "isotope": "45Sc", "quadrupole_coupling_size_MHz": 0.419, "highest_NQR_line_MHz": 0.089}, "In": {"Vzz_1e21_V_per_m2": -0.32, "asymmetry": 0.19, "Vzz_axis": "at 52° to its shortest bond (to Se)", "isotope": "115In", "quadrupole_coupling_size_MHz": 5.98, "highest_NQR_line_MHz": 0.995}, "Se1": {"Vzz_1e21_V_per_m2": 10.2, "asymmetry": 0.24}, "Se2": {"Vzz_1e21_V_per_m2": 10.1, "asymmetry": 0.22}}}, "structure": {"cell": {"a": 6.867, "b": 11.894, "c": 8.011, "beta": 106.58}, "sites": [["Tl", "2a", 0, 0, 0], ["Tl", "4g", 0, 0.3338, 0], ["Sc", "4h", 0, 0.1668, 0.5], ["In", "2d", 0, 0.5, 0.5], ["Se", "4i", 0.2282, 0, 0.6969], ["Se", "8j", 0.2344, 0.3313, 0.6971]], "relaxed_in": "r²SCAN+rVV10", "starting_structure": "a calculated one from the Alexandria database"}, "ground_state": {"method": "r²SCAN+rVV10", "program": "dft", "energy_above_hull_meV_per_atom": 27, "magnetic_order": "none"}, "notes_on_the_results": {"notes": ["By Löwdin's projections, In's p orbital along the axis of Vzz holds 0.54 electrons, and the two across it 0.55 each on average. These counts move charge from anions to cations, so they compare only between sites with like neighbours, and to about 0.03 electron. In our tests an imbalance of under 0.2 electron followed the gradient poorly.", "The remaining notes are on the crystal's structure and ground state.", "In r²SCAN+rVV10, a gap as narrow as this crystal's is often half the real one, or less."]}, "run_times": {"this_property": ["r²SCAN+rVV10 single point with electric field gradients (12 atoms, 180 k-points): 16 s on 16 vCPUs (Intel Xeon).", "r²SCAN+rVV10 single point (12 atoms, 180 k-points): 21 s on 16 vCPUs (Intel Xeon).", "Together these used 9.9 vCPU-minutes."]}}